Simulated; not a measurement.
{"formula": "Ag6GeO4(SO4)", "space_group": "I4_1/amd", "property": "lattice thermal conductivity", "of": {"temperature_K": 300}, "method": {"name": "the phonons' Boltzmann equation with three-phonon, four-phonon and isotope scattering but none by electrons, and wave-like tunnelling between branches, on forces from r²SCAN", "program": "The DFT code, and phono3py 4.13, with our own scripts for the force constants, the four-phonon rates and the isotopes' scattering", "known_error": "In our test of r²SCAN near 300 K on 7 crystals with such strongly damped phonons, it was typically a factor of 1.4 from the measured value, and mostly too low. None of those was a metal or a magnet, or held hydrogen. Our first tests had four-phonon rates from the quartic constants alone. With this record's method, on r²SCAN's or r²SCAN+rVV10's forces from the DFT code, 68 crystals' conductivities near 300 K lay a median of 12% above their measured values, and missed them by a factor of 1.3 on average. Most of those have no molecular ion. With these four-phonon rates, θ-TaN's comes out at half its measured value."}, "notes": ["The conductivity is a mean over directions, for the perfect lattice as it is at 0 K, whether or not that survives to this temperature.", "The force constants were fitted to the forces in 46 randomly displaced supercells, without the long-range forces of Born charges, which need a gap.", "In r²SCAN the crystal has no gap, or one of under 0.1 eV. Heat that electrons carry, which is most of a good metal's, is left out, and so is their scattering of phonons. In our test, InAs, InSb and black phosphorus, whose calculated gaps are under 0.1 eV, came within 13% of their measured conductivities. Cu, TiC and θ-TaN came within 15% of the lattice's part in published calculations that have that scattering, but W was 4 times as high. Al was about 2 to 3.5 times as high as published even without it. TiN, HfN, TaC and NbC, which were checked for their high values, were 4 to 9 times as high as published lattice parts.", "The strongest bonds set the cubic forces' share, which says little of a loosely held atom.", "The carriers' medians are weighted by the heat that each mode carries, and that of the free path needn't be the product of the other two. These medians follow whichever modes still carry the heat, so more scattering can raise them.", "Branches are counted from the lowest at each wavevector.", "The phonons' mesh has 150 wavevectors, and a listed mode's share of the heat is that of all its equivalent wavevectors together. The modes nearest Γ also stand for the longer waves that the mesh misses, so their shares, and those of the lowest frequencies, depend on the mesh.", "Tunnelling between branches is in the conductivity, and is left out of the shares of the heat and of the medians.", "The grains' walls are taken to scatter every phonon. The values by axis within one grain have the bulk crystal's tunnelling.", "An element's sites are numbered in the order in which the structure lists them.", "The heat capacity and the diffusivity too are the vibrations' alone.", "The supercells' electrons are smeared by 0.2 eV, which weakens any anomaly that comes from the Fermi surface.", "Wavevectors q are in the reciprocal axes of the conventional cell.", "The remaining notes are on the crystal's structure and ground state.", "r²SCAN puts Cu's and Ag's filled d levels too high, so such a compound's gap is typically 0.8 to 1.5 eV too narrow, and can close."], "caution": "Some of these results are doubtful; see the notes after them.", "structure": {"origin_choice": 2, "cell": {"a": 6.981, "c": 18.301}, "sites": [["Ag", "8e", 0, 0.25, 0.1077], ["Ag", "16f", 0.2098, 0, 0], ["Ge", "4a", 0, 0.75, 0.125], ["S", "4b", 0, 0.25, 0.375], ["O", "16h", 0, 0.0412, 0.8209], ["O", "16h", 0, 0.0758, 0.4217]], "relaxed_in": "r²SCAN", "starting_structure": "a measured one from the Crystallography Open Database"}, "values": {"conductivity_W_per_m_K": 1.1, "conductivity_by_axis_W_per_m_K": {"a": 1.1, "b": 1.1, "c": 1.2}, "isotopically_pure_conductivity_W_per_m_K": 1.1, "conductivity_in_100_nm_grains_W_per_m_K": 1.0, "conductivity_by_axis_within_one_100_nm_grain_W_per_m_K": {"a": 0.98, "b": 0.98, "c": 1.1}, "frequency_below_which_heat_is_carried_in_100_nm_grains_cm-1": {"50%": 42, "90%": 183}, "percent_of_heat_by_the_lowest_three_branches_in_100_nm_grains": 61, "lattice_thermal_diffusivity_mm2_per_s": 0.47, "isochoric_heat_capacity_MJ_per_m3_K": 2.34, "heat_carriers": {"median_free_path_nm": 9.3, "median_speed_km_per_s": 1.7, "median_lifetime_ps": 4.7, "percent_of_heat_capacity_that_carries_half_the_heat": 0.92}, "frequency_below_which_heat_is_carried_cm-1": {"50%": 39, "90%": 160}, "percent_of_heat_by_frequency_cm-1": {"0 to 50": 66, "50 to 100": 16, "100 to 150": 7, "150 to 200": 2, "200 to 250": 2, "250 to 300": 2, "over 300": 4}, "percent_of_heat_by_branch": {"1": 25, "2": 19, "3": 20, "4": 4, "5": 1, "6": 2, "7 to 96": 28}, "modes_that_carry_the_most_heat": [{"branch": 3, "at": "q = (1/5, 0, 1/3)", "equivalent_wavevectors": 8, "frequency_cm-1": 44, "speed_km_per_s": 3.4, "lifetime_ps": 4.7, "percent_of_heat": 5.9}, {"branch": 3, "at": "q = (1/5, 0, 0)", "equivalent_wavevectors": 4, "frequency_cm-1": 35, "speed_km_per_s": 3.4, "lifetime_ps": 6.9, "percent_of_heat": 5.6}, {"branch": 3, "at": "q = (0, 0, 1/3)", "equivalent_wavevectors": 2, "frequency_cm-1": 24, "speed_km_per_s": 3.8, "lifetime_ps": 20, "percent_of_heat": 5.2}, {"branch": 1, "at": "q = (1/5, 0, 0)", "equivalent_wavevectors": 4, "frequency_cm-1": 19, "speed_km_per_s": 1.9, "lifetime_ps": 21, "percent_of_heat": 5.2}, {"branch": 2, "at": "q = (1/5, 0, 1/3)", "equivalent_wavevectors": 8, "frequency_cm-1": 22, "speed_km_per_s": 1.9, "lifetime_ps": 11, "percent_of_heat": 4.3}, {"branch": 1, "at": "q = (1/5, 0, 1/3)", "equivalent_wavevectors": 8, "frequency_cm-1": 18, "speed_km_per_s": 1.7, "lifetime_ps": 14, "percent_of_heat": 4.3}, {"branch": 2, "at": "q = (1/5, 1/5, 1/3)", "equivalent_wavevectors": 8, "frequency_cm-1": 26, "speed_km_per_s": 1.8, "lifetime_ps": 7.1, "percent_of_heat": 2.3}, {"branch": 1, "at": "q = (1/5, 0, 2/3)", "equivalent_wavevectors": 8, "frequency_cm-1": 24, "speed_km_per_s": 1.6, "lifetime_ps": 12, "percent_of_heat": 2.3}], "heat_capacity_weighted_anharmonic_linewidth_percent_of_frequency": 4.4, "cubic_forces_at_classical_thermal_displacements_percent_of_harmonic": 17, "four_phonon_percent_of_heat_carrying_phonons_scattering": 12, "tunnelling_percent_of_conductivity": 31}, "ground_state": {"method": "r²SCAN", "program": "dft", "energy_above_hull_meV_per_atom": 0, "magnetic_order": "none"}, "notes_on_the_results": {"notes": ["The isotopes' scattering is by Tamura's formula, with each atom's density of modes from our own sum over 10,416 wavevectors, in place of phono3py's widths.", "The four-phonon rates are our own sum of the golden rule. Beside the quartic constants, their amplitude has the cubic ones in second order, which cancel much of the quartic term where stiff bonds swing.", "Resonances, which the three-phonon rates already count, are subtracted from the four-phonon ones, and a rate that then falls below zero is set to zero.", "The conductivity along c may not be converged, since the mesh of phonons has no more wavevectors along c than the coarser one that checks it.", "The conductivity would be 10% higher without four-phonon scattering, and 1% higher in the relaxation-time approximation.", "Our own correction for the longest sound waves, which phono3py's mesh samples poorly, gives 11% of the conductivity.", "Tunnelling isn't calculated again for the mean values without four-phonon scattering, with one isotope of each element and in grains, but is held at 0.35 W/(m K).", "By the fitted force constants, the lowest optical mode at Γ is 45 cm⁻¹, moving the atoms mostly perpendicular to c, with 89% of its kinetic energy on Ag (89% on Ag2) and 11% on O; and the lowest mode of the waves that double the cell, at the zone-boundary point q = (0, 0, 1), is 32 cm⁻¹, moving the atoms mostly perpendicular to c, with 70% of its kinetic energy on Ag (46% on Ag2 and 25% on Ag1), 17% on O and 10% on Ge. Under 40 cm⁻¹ the fit can be off by tens of cm⁻¹, and can hide a weak instability.", "At 300 K its phonons are strongly damped. Heat then also shifts their frequencies, which is left out, and can change the value by a third or more.", "A separate calculation of its harmonic spectrum, by frozen waves, found no imaginary mode at its own wavevectors."]}, "run_times": {"this_property": ["Drawing of randomly displaced supercells: 3 s on 4 vCPUs (Intel Xeon).", "r²SCAN single point, 50 runs: from 68 s (96 atoms, 18 k-points) to 5.6 min (160 atoms, 20 k-points) on 16 vCPUs, summing to 2.1 h.", "phono3py and our own script, phonon Boltzmann transport with three-phonon scattering and randomly sampled four-phonon processes, after a fit of force constants to given forces (32 atoms, 150 three-phonon q-points): 7.4 min on 16 vCPUs (AMD EPYC).", "Together these used 36 vCPU-hours."]}}